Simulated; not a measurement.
{"formula": "Ag3Br3F", "space_group": "Cmcm", "property": "band gap", "method": {"name": "HSE06, without phonons or spin–orbit coupling", "program": "dft", "known_error": "In our tests HSE06 closed several narrow gaps, of up to 0.3 eV, and an optical one of 0.75 eV. A zero can also be false where the real crystal has a lower symmetry."}, "notes": ["The calculation keeps the crystal's symmetry, so it could miss a gap that needs orbitals or charges to order, or atoms to pair."], "caution": "The crystal's structure or ground state is in some doubt; see the notes after the results.", "structure": {"cell": {"a": 9.587, "b": 12.14, "c": 5.462}, "sites": [["Ag", "4c", 0, 0.1301, 0.25], ["Ag", "8g", 0.2188, 0.376, 0.25], ["Br", "4c", 0, 0.8829, 0.25], ["Br", "8g", 0.2168, 0.6221, 0.25], ["F", "4c", 0, 0.3281, 0.25]], "relaxed_in": "r²SCAN+rVV10", "starting_structure": "a calculated one from the Alexandria database"}, "values": {"band_gap_eV": 0.0}, "ground_state": {"method": "r²SCAN+rVV10", "program": "dft", "energy_above_hull_meV_per_atom": 15, "band_gap_eV": 0.0, "magnetic_order": "none"}, "notes_on_the_results": {"notes": ["The remaining notes are on the crystal's structure and ground state.", "By the formula's charges, there are holes on its Ag or its anions, which r²SCAN+rVV10 may spread too far. So the real crystal may have moments or a gap, as most other salts with such holes do in our calculations."]}, "run_times": {"this_property": ["HSE06 single point with band energies (14 atoms, 54 k-points, bands at 7 k-points): 37 s on 16 vCPUs (AMD EPYC).", "HSE06 single point (14 atoms, 54 k-points): 25 s on 16 vCPUs (AMD EPYC).", "Together these used 17 vCPU-minutes."]}}